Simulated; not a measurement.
{"formula": "La3PtNTe", "space_group": "P2_1/m", "property": "Bader charges", "method": {"name": "r²SCAN+rVV10, with Bader's analysis of the density", "program": "our DFT code", "known_error": "In our tests on over 100 crystals, our DFT code's and VASP's mean charges of an element differed by 0.01 e in the median, and by about 0.3 e at most, in perchlorates, where our DFT code's match a calculation with all the electrons."}, "notes": ["Sites are numbered by element in the order of the structure's list, and are given only where an element's atoms differ by 0.05 e or more.", "A Bader charge is not an oxidation state: in a salt it's usually smaller, and in an alloy it also counts how the atoms share the space.", "Our own script averages the atoms' charges, and gives any maximum of the density on a bond between two like atoms of a non-metal or metalloid to those atoms.", "Electrons between the atoms, as in an electride, count as an atom's unless the density has a maximum there.", "The values leave out spin–orbit coupling."], "values": {"mean_charges_e": {"La": 1.62, "Pt": -1.81, "N": -1.66, "Te": -1.37}, "charges_of_unlike_sites_e": {"La1": 1.46, "La2": 1.77, "La3": 1.61}, "mean_basin_volumes_Å3": {"La": 26.2, "Pt": 38.3, "N": 16.3, "Te": 49.8}}, "structure": {"cell": {"a": 9.26, "b": 4.21, "c": 9.654, "beta": 103.69}, "sites": [["La", "2e", 0.0695, 0.25, 0.3472], ["La", "2e", 0.3359, 0.25, 0.9812], ["La", "2e", 0.6237, 0.25, 0.3404], ["Pt", "2e", 0.1474, 0.25, 0.6527], ["N", "2e", 0.585, 0.25, 0.1035], ["Te", "2e", 0.6741, 0.25, 0.7238]], "relaxed_in": "r²SCAN+rVV10", "starting_structure": "a calculated one from the Alexandria database"}, "ground_state": {"method": "r²SCAN+rVV10", "program": "our DFT code", "energy_above_hull_meV_per_atom": 101, "magnetic_order": "none"}, "run_times": {"this_property": ["Our DFT code, r²SCAN+rVV10 single point with Bader charges (12 atoms, 240 k-points): 27 s on 16 vCPUs (AMD EPYC)."]}}